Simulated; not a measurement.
{"formula": "Tl2MnZr2Te6", "space_group": "C2/m", "property": "electric field gradients and quadrupole couplings", "method": {"name": "r²SCAN+rVV10", "program": "dft", "known_error": "In our tests on 74 crystals, none a known magnet or with a U, 83 quadrupole couplings lay typically 10% from the measured ones, but small ones can be far off, and in four salts with nearly degenerate d orbitals Fe's Mössbauer splittings were mostly 1.6 to 3 times too large."}, "notes": ["The gradients are for atoms at rest. Vzz is the tensor's principal value of largest size. A coupling is the size of eQVzz/h, for the isotope's tabulated quadrupole moment Q (Stone, IAEA, INDC(NDS)-0833, 2021). A site's number counts its element's sites in the structure's order.", "Spin–orbit coupling is left out, which can move the gradients at and beside Tl and Te. In our tests it moved some heavy elements' by next to nothing, and Bi's in Bi₂Se₃ by over half.", "We haven't compared a gradient at Tl with measurement, so the known error doesn't cover it.", "The gradients are those of the magnetic state, whose order, uneven filling of the orbitals or slight distortion can give a site a gradient or an asymmetry that the structure's symmetry forbids. Where it makes a site's atoms differ, the largest is given. An NQR line leaves out the hyperfine field of that order, which would split it.", "The remaining notes are on the crystal's structure and ground state.", "The ground state's band edges weren't searched for again with spin–orbit coupling, so its gap with that may be too wide. The ground state's two gaps alone don't show whether spin–orbit coupling has inverted the bands.", "Without a U, the gap in r²SCAN+rVV10 of a compound with moments on an open d shell can be several times too narrow.", "With spin–orbit coupling a gap in r²SCAN+rVV10 is usually too narrow, unless the bands are inverted, so it needn't be nearer the real one than the gap without.", "r²SCAN+rVV10 can choose the wrong magnetic order, or give one to a crystal that really has none."], "caution": "Some of these results are doubtful; see the notes after them.", "structure": {"cell": {"a": 7.149, "b": 12.369, "c": 8.45, "beta": 106.6}, "sites": [["Tl", "4g", 0, 0.1679, 0], ["Mn", "2c", 0, 0, 0.5], ["Zr", "4h", 0, 0.331, 0.5], ["Te", "4i", 0.2661, 0, 0.2947], ["Te", "8j", 0.2387, 0.1643, 0.7079]], "relaxed_in": "r²SCAN+rVV10", "starting_structure": "a calculated one from the Alexandria database"}, "values": {"sites": {"Tl": {"Vzz_1e21_V_per_m2": -6.0, "asymmetry": 0.7}, "Mn": {"Vzz_1e21_V_per_m2": -1.0, "asymmetry": 0.57, "Vzz_axis": "at 69° to its shortest bond (to Te)", "isotope": "55Mn", "quadrupole_coupling_size_MHz": 8.0, "highest_NQR_line_MHz": 2.27}, "Zr": {"Vzz_1e21_V_per_m2": -2.3, "asymmetry": 0.23, "isotope": "91Zr", "quadrupole_coupling_size_MHz": 9.78, "highest_NQR_line_MHz": 2.91}, "Te1": {"Vzz_1e21_V_per_m2": 3.05, "asymmetry": 0.14}, "Te2": {"Vzz_1e21_V_per_m2": -6.55, "asymmetry": 0.99}}}, "ground_state": {"method": "r²SCAN+rVV10", "program": "dft", "energy_above_hull_meV_per_atom": 31, "magnetic_order": "antiferromagnetic"}, "notes_on_the_results": {"notes": ["By Löwdin's projections, Mn's d orbitals hold 5.40 electrons, and dxy + dx²−y² − (dxz + dyz)/2 − dz² is 0.00, with z along the axis of Vzz. These counts move charge from anions to cations, so they compare only between sites with like neighbours, and to about 0.03 electron. A positive imbalance makes Vzz more positive, but uneven p orbitals, which aren't counted, often outweigh it.", "Where the asymmetry is near 1, Vzz's sign and axis say little."]}, "run_times": {"this_property": ["r²SCAN+rVV10 single point with electric field gradients (22 atoms, 64 k-points, spin-polarised): 70 s on 16 vCPUs (Intel Xeon).", "r²SCAN+rVV10 single point (22 atoms, 64 k-points, spin-polarised): 2.4 min on 16 vCPUs (Intel Xeon).", "Together these used 58 vCPU-minutes."]}}